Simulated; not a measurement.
{"formula": "K2HgUI6", "space_group": "R3", "property": "band gap", "method": {"name": "HSE06, without phonons or spin–orbit coupling", "program": "dft", "known_error": "We have no test on such magnets, and in our tests on four magnetic dioxides of actinides HSE06 missed the measured gap by 0.3 eV on average."}, "notes": ["The least direct gap is taken within one spin.", "Spin–orbit coupling, which is left out, splits a partly filled f shell, and may change this gap markedly.", "Coordinates of k are in the reciprocal axes of the conventional cell.", "The remaining notes are on the crystal's structure and ground state.", "The ground state's moments on uranium are the spins alone, without the orbital moments that spin–orbit coupling brings. The real moments on uranium, and their order, may be quite different, or they may vanish.", "r²SCAN+U can choose the wrong magnetic order, or give one to a crystal that really has none."], "caution": "Some of these results are doubtful; see the notes after them.", "structure": {"cell": {"a": 8.567, "c": 24.279}, "sites": [["K", "3a", 0, 0, 0], ["K", "3a", 0, 0, 0.4764], ["Hg", "3a", 0, 0, 0.161], ["U", "3a", 0, 0, 0.6587], ["I", "9b", 0.022, 0.7262, 0.5847], ["I", "9b", 0.0548, 0.372, 0.3985]], "relaxed_in": "r²SCAN+U (U = 1 eV on uranium)", "starting_structure": "a calculated one from the Alexandria database"}, "values": {"band_gap_eV": 1.91, "gap_type": "indirect", "valence_top_at": "zone-boundary point k = (0, 0, 1.5)", "conduction_bottom_at": "zone-boundary point k = (0, 0.5, 1)", "least_direct_gap_eV": 1.98, "least_direct_gap_at": "zone-boundary point k = (0, 0, 1.5)", "band_gap_with_spin_orbit_eV": null, "sizes_of_the_largest_moments_within_atomic_spheres_μB": {"U": 2.04}}, "ground_state": {"method": "r²SCAN+U", "program": "dft", "energy_above_hull_meV_per_atom": 83, "band_gap_eV": 0.99, "band_gap_with_spin_orbit_eV": 0.83, "magnetic_order": "ferromagnetic", "kind_of_order_is_decided_in_this_method": false}, "notes_on_the_results": {"notes": ["Both edges belong to the majority spin.", "HSE06's state is the lower of two that were found with the d or f orbitals filled differently, by 69 meV per atom.", "HSE06 with spin–orbit coupling isn't set up here for magnets. The change that the coupling makes in r²SCAN+U would leave a gap of 1.75 eV, but what it does to this partly filled shell there needn't hold in HSE06.", "The remaining notes are on the crystal's structure and ground state.", "The magnetic order is undecided, since the lowest states are too close to rank with confidence. The spins lie 8.6 Å or more apart and hardly couple, so they would be paramagnetic at all but the lowest temperatures.", "The gap depends on the order: in r²SCAN+U and on the same k-points, another state, with opposed spins and no net moment, has a gap that is 0.12 eV wider."]}, "run_times": {"this_property": ["HSE06 single point with band energies (10 atoms, 16 k-points, bands at 2 k-points, spin-polarised): 16 min on 16 vCPUs (Intel Xeon).", "HSE06 single point with band energies (10 atoms, 16 k-points, bands at 2 k-points, spin-polarised): 3.1 min on 32 vCPUs (Intel Xeon).", "PBEsol+U single point, 2 runs (10 atoms, 9 k-points, spin-polarised): 15 to 61 s each on 4 vCPUs (Intel Xeon).", "PBEsol+U search for the lowest filling of the orbitals (10 atoms, 9 k-points, spin-polarised, light settings): 77 s on 4 vCPUs (Intel Xeon).", "Together these used 6.1 vCPU-hours."]}}